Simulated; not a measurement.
{"formula": "NaTl2F7", "space_group": "R-3m", "property": "orbital make-up of the electronic states", "method": {"name": "r²SCAN, with Löwdin's projections of the states", "program": "our DFT code", "known_error": "In our tests on 61 crystals, our DFT code and VASP agreed within 0.05 eV on a centre and 1 point on a share nine times in ten, but another choice of orbitals often changes a share by 10 to 60% of itself, and typically moves a centre by 0.1 eV, or by 0.3 for an early metal's d and 0.7 for a metal's p."}, "notes": ["Our DFT code projects the states on free atoms' orbitals, made orthogonal by Löwdin's method, and our own script averages over energy, so counts and shares are approximate.", "A shell's centre is the mean energy of the middle 80% of its filled states, over all its element's atoms, and its marks are the means around their 10% and 90% points. Its count includes its share of the bonds, so a formally empty shell has one too.", "What a shell has below the lowest energy that is counted, as in the 2s bands of N, O and F, is left out, so its count can be short.", "Energies are from the valence-band top, and states are counted down to −12 eV, or −17 for Tl 6s. A shell may have gaps between its marks, so its centre is a mean and needn't be a level. Weight in a distant band can pull a mark far out, and the centre too.", "The shares of the highest filled and the lowest empty state are means over any states that are degenerate with them. Those within 0.3 eV can differ, since a flatter band nearby can outweigh that state.", "The rest of the states lies in shells that aren't named, such as most elements' outer s, or in no orbital, as between the atoms. Most metals' empty p shells aren't projected on, so their neighbours' counts and shares take in part of that weight.", "These states are calculated without spin–orbit coupling, which would split Tl 6p.", "The remaining notes are on the crystal's structure and ground state.", "The gap of a halide in r²SCAN is typically 25 to 35% too narrow, by our tests."], "structure": {"cell": {"a": 3.924, "c": 30.933}, "sites": [["Na", "3a", 0, 0, 0], ["Tl", "6c", 0, 0, 0.4309], ["F", "3b", 0, 0, 0.5], ["F", "6c", 0, 0, 0.0781], ["F", "6c", 0, 0, 0.2185], ["F", "6c", 0, 0, 0.363]], "relaxed_in": "r²SCAN", "starting_structure": "a calculated one from the Alexandria database"}, "values": {"filled_shells": {"Tl 6s": {"electrons_per_atom": 0.6, "centre_eV": -4.52, "lower_mark_eV": -5.3, "upper_mark_eV": -3.0}, "Tl 6p": {"electrons_per_atom": 0.5, "centre_eV": -2.46, "lower_mark_eV": -3.2, "upper_mark_eV": -1.4}, "F 2p": {"electrons_per_atom": 5.6, "centre_eV": -1.33, "lower_mark_eV": -3.7, "upper_mark_eV": -0.3}}, "shares_within_0.3_eV_of_the_valence_band_top_percent": {"F 2p": 96, "the rest": 4}, "shares_within_0.3_eV_of_the_conduction_band_bottom_percent": {"Tl 6s": 55, "F 2p": 23, "Tl 6p": 3, "the rest": 19}, "shares_of_the_highest_filled_state_percent": {"F 2p": 91, "Tl 6s": 1, "the rest": 8}, "shares_of_the_lowest_empty_state_percent": {"Tl 6s": 55, "F 2p": 20, "Tl 6p": 2, "the rest": 23}}, "ground_state": {"method": "r²SCAN", "program": "our DFT code", "energy_above_hull_meV_per_atom": 28, "magnetic_order": "none"}, "run_times": {"this_property": ["Our DFT code, r²SCAN single point with density of states (10 atoms, 8×8×8 k-mesh, 16×16×16 k-mesh for the density of states): 28 s on 16 vCPUs (Intel Xeon)."]}}